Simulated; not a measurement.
{"material": "HfRu on InP(110)", "family": "metallic compounds on III–V and II–VI semiconductors", "design": {"semiconductor": "InP", "face": "(110)", "contact": "HfRu"}, "name": "HfRu on InP(110)", "semiconductor": "InP", "semiconductor_face": "(110)", "contact": "HfRu", "contact_structure": "relaxed from COD 1538250", "contact_space_group": "Pm-3m", "spin": "none, so any magnetic order is left out", "terminating_element": null, "segregated_element": null, "method": "Periodic cells of alternating semiconductor and contact, each with two interfaces and its own orientation of the contact, which takes the strain. The learned potential PET-MAD chose each cell's endings and arrangement. Our DFT code then relaxed all but the semiconductor's middle in r²SCAN (PAW, 480 eV). A barrier joins r²SCAN's Fermi level to the bulk's HSE06 band edges through the electrostatic potential in that middle, with spin–orbit coupling in the valence edge. It and the interface energy are means of the cell's two interfaces. The interface energy is against the bulk semiconductor and the strained contact, whose strain energy is the learned potential's, at the chemical potentials given, which are in the middle of any range that is left free, and against the pure element for any added atoms. That with no reservoir has each cell at the potentials that favour it least, of those that the two crystals allow. A relaxation has settled once its forces are under 0.12 eV/Å and the next step promises under 0.03 eV, or once they are under 0.35 eV/Å and two steps have gained under 0.03 eV.", "check_against_measurements": {"summary": "This method failed its comparison with measurements on such contacts. Against 47 published barriers of cleanly laid contacts on III–V crystals, nearly all pure metals and two on an antimony-covered face, it was 0.30 eV off (root mean square), and 0.19 eV too low on average. The difference between two contacts on one crystal was 0.22 eV off, which is worse than the 0.17 eV of predicting none, though the difference between two semiconductors under one metal did beat that. These compounds, the ordered alloys and interface energies are unchecked. So these values are this method's, and aren't known to be a real contact's.", "properties": {}}, "notes": ["every interface is clean and at 0 K; the search lets the outer 3 to 4 Å of each crystal mix, which for a reactive metal can take up most or all of the contact, as that may be only 11 Å thick", "the search is short and can miss the lowest arrangement, and the barriers have no image lowering or band bending", "the k-mesh is shifted to leave out the zone's centre, so states at a band's very edge aren't sampled; a negative barrier means that the Fermi level lies in the band, and its size is rough", "VASP supplied the band edges' small steps from the k-mesh to the true extrema, and the spin–orbit shift"], "caution": "Some of these results are doubtful; see the notes after them.", "electron_barrier_eV": 0.37, "hole_barrier_eV": 0.96, "hse06_band_gap_eV": 1.34, "interface_energy_J_per_m2": 0.55, "interface_energy_with_no_reservoir_J_per_m2": 1.3, "values_are": "means over the cells", "cells_without_a_result": 0, "barrier_standard_error_eV": 0.11, "barrier_standard_error_is": "from the difference between a cell's two interfaces", "chemical_potentials_against_the_elements_eV": {"In": -0.38, "P": -0.38, "Hf": -0.86, "Ru": -0.86}, "cells": [{"contact_face": "(100)", "contact_strains_percent": [5.5, -0.5], "area_angstrom2": 98.6, "formula": "Hf45In49P53Ru36", "electron_barrier_eV": 0.44, "hole_barrier_eV": 0.89, "interface_energy_J_per_m2": 0.52, "k_mesh": [4, 2, 1], "largest_force_eV_per_angstrom": 0.1, "relaxation_settled": true, "thickest_mixed_layer_angstrom": 0.0, "contact_atoms": 81, "contact_atoms_over_3.6_angstrom_from_the_semiconductors": 51, "structure_from_the_learned_potential": {"lattice_angstrom": [[4.174, 5.904, 0.0], [-12.523, 5.904, 0.0], [7.681, -0.249, 40.971]], "species": ["Hf", "Hf", "Hf", "Hf", "Hf", "Hf", "Hf", "Hf", "Hf", "Ru", "Ru", "Ru", "Ru", "Ru", "Ru", "Ru", "Ru", "Ru", "Hf", "Hf", "Hf", "Hf", "Hf", "Hf", "Hf", "Hf", "Hf", "P", "P", "P", "P", "P", "P", "In", "In", "In", "In", "In", "P", "In", "P", "P", "P", "In", "In", "P", "In", "P", "In", "In", "P", "In", "P", "In", "In", "In", "In", "P", "P", "P", "P", "In", "In", "In", "In", "P", "P", "P", "P", "In", "In", "In", "In", "P", "P", "P", "P", "In", "In", "In", "In", "P", "P", "P", "P", "In", "In", "In", "In", "P", "P", "P", "P", "In", "In", "In", "In", "P", "P", "P", "P", "In", "In", "P", "P", "In", "P", "In", "P", "In", "P", "P", "P", "In", "P", "In", "In", "In", "In", "In", "In", "P", "In", "P", "P", "P", "P", "P", "P", "Hf", "Hf", "Hf", "Hf", "Hf", "Hf", "Hf", "Hf", "Hf", "Ru", "Ru", "Ru", "Ru", "Ru", "Ru", "Ru", "Ru", "Ru", "Hf", "Hf", "Hf", "Hf", "Hf", "Hf", "Hf", "Hf", "Hf", "Ru", "Ru", "Ru", "Ru", "Ru", "Ru", "Ru", "Ru", "Ru", "Hf", "Hf", "Hf", "Hf", "Hf", "Hf", "Hf", "Hf", "Hf", "Ru", "Ru", "Ru", "Ru", "Ru", "Ru", "Ru", "Ru", "Ru"], "cartesian_positions_angstrom": [[1.232, 3.329, -17.155], [-8.026, 8.581, -17.153], [-2.008, 3.987, -17.11], [-11.747, 5.952, -17.12], [1.68, 6.607, -17.095], [-8.48, 5.297, -17.109], [-4.794, 7.918, -17.091], [-5.246, 4.643, -17.091], [-1.559, 7.265, -17.079], [3.1, 4.64, -15.54], [-0.158, 5.29, -15.525], [-6.644, 6.622, -15.52], [-0.649, 2.0, -15.514], [-6.15, 9.908, -15.52], [-3.402, 5.959, -15.499], [-9.898, 7.274, -15.52], [-2.93, 9.222, -15.499], [-3.881, 2.692, -15.494], [1.256, 3.287, -13.964], [-8.045, 8.605, -13.942], [-1.952, 4.068, -13.886], [-11.723, 5.956, -13.821], [1.578, 6.575, -13.808], [-5.194, 4.715, -13.812], [-4.879, 7.839, -13.812], [-8.408, 5.332, -13.819], [-1.638, 7.219, -13.788], [-2.944, 9.221, -12.954], [-3.874, 2.742, -12.938], [3.042, 4.635, -12.934], [-0.641, 2.088, -12.906], [-6.16, 9.854, -12.906], [-9.819, 7.26, -12.816], [-0.322, 5.636, -11.494], [-3.454, 6.139, -11.373], [-6.77, 6.487, -11.361], [2.659, 6.465, -10.793], [-6.156, 8.89, -9.707], [-8.196, 4.618, -9.669], [-2.197, 8.658, -9.639], [-8.393, 10.525, -9.541], [-4.216, 4.385, -9.504], [-0.093, 4.35, -9.286], [-2.196, 2.856, -9.269], [2.139, 3.202, -9.01], [-6.228, 7.5, -7.391], [-8.199, 5.833, -7.396], [-2.143, 7.41, -7.35], [-4.221, 5.88, -7.348], [-8.335, 11.792, -7.292], [-10.367, 7.294, -7.298], [-0.094, 5.945, -7.242], [-2.113, 1.407, -7.191], [-6.262, 8.855, -5.218], [-6.262, 2.952, -5.218], [-10.436, 8.855, -5.218], [-2.087, 2.952, -5.218], [-8.349, 4.428, -5.218], [-4.174, 4.428, -5.218], [-8.349, 10.331, -5.218], [0.0, 4.428, -5.218], [-8.349, 5.904, -3.131], [-4.174, 5.904, -3.131], [-12.524, 5.904, -3.131], [0.0, 5.904, -3.131], [-6.262, 7.38, -3.131], [-2.087, 7.38, -3.131], [-10.436, 7.38, -3.131], [-2.087, 1.476, -3.131], [-6.262, 8.855, -1.044], [-6.262, 2.952, -1.044], [-10.436, 8.855, -1.044], [-2.087, 2.952, -1.044], [-8.349, 4.428, -1.044], [-4.174, 4.428, -1.044], [-8.349, 10.331, -1.044], [0.0, 4.428, -1.044], [-8.349, 5.904, 1.044], [-4.174, 5.904, 1.044], [-12.524, 5.904, 1.044], [0.0, 5.904, 1.044], [-6.262, 7.38, 1.044], [-2.087, 7.38, 1.044], [-10.436, 7.38, 1.044], [-2.087, 1.476, 1.044], [-6.262, 8.855, 3.131], [-6.262, 2.952, 3.131], [-10.436, 8.855, 3.131], [-2.087, 2.952, 3.131], [-8.349, 4.428, 3.131], [-4.174, 4.428, 3.131], [-8.349, 10.331, 3.131], [0.0, 4.428, 3.131], [-8.349, 5.904, 5.218], [-4.174, 5.904, 5.218], [-12.524, 5.904, 5.218], [0.0, 5.904, 5.218], [-6.262, 7.38, 5.218], [-2.087, 7.38, 5.218], [-10.436, 7.38, 5.218], [-2.087, 1.476, 5.218], [-10.413, 8.904, 7.254], [-2.104, 2.994, 7.28], [0.007, 4.461, 7.296], [-8.31, 10.369, 7.318], [-2.114, 8.798, 7.326], [-8.356, 4.42, 7.332], [-6.259, 8.797, 7.337], [-4.225, 4.414, 7.344], [-0.014, 0.247, 9.249], [-2.074, 7.226, 9.397], [-10.39, 7.557, 9.43], [-2.128, 1.66, 9.457], [-4.224, 5.797, 9.511], [-6.288, 7.319, 9.493], [0.078, 5.774, 9.538], [-8.454, 5.803, 9.535], [1.787, 3.807, 10.901], [-5.677, 9.408, 10.979], [-2.472, 8.965, 11.216], [-1.845, 3.509, 11.307], [-4.376, 4.261, 11.806], [-8.129, 10.989, 11.856], [1.108, 6.393, 13.147], [0.544, 2.959, 13.183], [-5.44, 7.625, 13.213], [-2.178, 6.982, 13.218], [-8.739, 8.292, 13.273], [-9.091, 5.073, 13.304], [-4.401, 2.529, 13.991], [-0.864, 4.973, 14.038], [-4.143, 5.637, 14.078], [-3.507, 9.019, 14.124], [2.471, 4.416, 14.133], [-10.654, 6.904, 14.182], [-6.808, 9.604, 14.193], [-7.308, 6.41, 14.316], [-1.278, 1.725, 14.349], [-2.658, 3.722, 15.761], [-2.19, 7.018, 15.762], [-5.89, 4.397, 15.791], [1.001, 6.346, 15.79], [0.609, 3.081, 15.83], [-5.414, 7.696, 15.836], [-8.718, 8.303, 15.858], [-8.253, 11.6, 15.864], [-9.163, 5.048, 15.898], [-4.519, 2.427, 17.359], [-0.831, 5.048, 17.375], [-4.054, 5.699, 17.388], [-3.567, 8.985, 17.403], [2.431, 4.39, 17.427], [-10.563, 7.006, 17.454], [-6.841, 9.634, 17.451], [-7.3, 6.356, 17.484], [-1.286, 1.766, 17.48], [-9.162, 5.043, 19.048], [-5.44, 7.67, 19.031], [-5.905, 4.388, 19.034], [-8.242, 11.602, 19.061], [-8.703, 8.326, 19.051], [1.032, 6.356, 19.005], [0.572, 3.083, 19.034], [-2.199, 7.012, 19.0], [-2.671, 3.736, 19.02], [-6.847, 9.638, 20.654], [-7.311, 6.356, 20.663], [-3.594, 8.983, 20.622], [2.429, 4.392, 20.65], [-10.562, 7.013, 20.663], [-0.817, 5.047, 20.623], [-1.283, 1.767, 20.659], [-4.061, 5.701, 20.626], [-4.524, 2.424, 20.608], [-9.17, 5.046, 22.24], [-5.46, 7.666, 22.25], [-5.917, 4.391, 22.245], [-8.242, 11.607, 22.253], [-8.709, 8.327, 22.268], [1.038, 6.36, 22.224], [0.573, 3.082, 22.26], [-2.205, 7.013, 22.237], [-2.667, 3.74, 22.246]]}, "structure_relaxed_in_r2scan": {"lattice_angstrom": [[4.174, 5.904, 0.0], [-12.523, 5.904, 0.0], [7.691, -0.253, 40.914]], "species": ["Hf", "Hf", "Hf", "Hf", "Hf", "Hf", "Hf", "Hf", "Hf", "Ru", "Ru", "Ru", "Ru", "Ru", "Ru", "Ru", "Ru", "Ru", "Hf", "Hf", "Hf", "Hf", "Hf", "Hf", "Hf", "Hf", "Hf", "P", "P", "P", "P", "P", "P", "In", "In", "In", "In", "In", "P", "In", "P", "P", "P", "In", "In", "P", "In", "P", "In", "In", "P", "In", "P", "In", "In", "In", "In", "P", "P", "P", "P", "In", "In", "In", "In", "P", "P", "P", "P", "In", "In", "In", "In", "P", "P", "P", "P", "In", "In", "In", "In", "P", "P", "P", "P", "In", "In", "In", "In", "P", "P", "P", "P", "In", "In", "In", "In", "P", "P", "P", "P", "In", "In", "P", "P", "In", "P", "In", "P", "In", "P", "P", "P", "In", "P", "In", "In", "In", "In", "In", "In", "P", "In", "P", "P", "P", "P", "P", "P", "Hf", "Hf", "Hf", "Hf", "Hf", "Hf", "Hf", "Hf", "Hf", "Ru", "Ru", "Ru", "Ru", "Ru", "Ru", "Ru", "Ru", "Ru", "Hf", "Hf", "Hf", "Hf", "Hf", "Hf", "Hf", "Hf", "Hf", "Ru", "Ru", "Ru", "Ru", "Ru", "Ru", "Ru", "Ru", "Ru", "Hf", "Hf", "Hf", "Hf", "Hf", "Hf", "Hf", "Hf", "Hf", "Ru", "Ru", "Ru", "Ru", "Ru", "Ru", "Ru", "Ru", "Ru"], "cartesian_positions_angstrom": [[1.247, 3.328, -17.145], [-8.028, 8.578, -17.14], [-2.003, 3.983, -17.111], [-11.742, 5.948, -17.094], [1.693, 6.616, -17.059], [-8.483, 5.285, -17.09], [-4.786, 7.924, -17.084], [-5.246, 4.631, -17.086], [-1.547, 7.278, -17.063], [3.104, 4.638, -15.575], [-0.149, 5.276, -15.521], [-6.639, 6.617, -15.524], [-0.629, 2.017, -15.533], [-6.16, 9.892, -15.548], [-3.393, 5.948, -15.502], [-9.881, 7.254, -15.541], [-2.922, 9.224, -15.554], [-3.876, 2.715, -15.546], [1.258, 3.257, -13.966], [-8.036, 8.611, -13.951], [-1.956, 4.078, -13.897], [-11.714, 5.948, -13.826], [1.572, 6.567, -13.81], [-5.181, 4.736, -13.801], [-4.853, 7.838, -13.821], [-8.401, 5.333, -13.823], [-1.64, 7.228, -13.751], [-2.934, 9.239, -13.024], [-3.868, 2.74, -13.004], [3.03, 4.643, -12.978], [-0.644, 2.083, -12.897], [-6.154, 9.844, -12.927], [-9.796, 7.254, -12.835], [-0.317, 5.544, -11.549], [-3.444, 6.158, -11.335], [-6.794, 6.488, -11.328], [2.538, 6.491, -10.78], [-6.2, 8.869, -9.69], [-8.24, 4.598, -9.69], [-2.229, 8.638, -9.66], [-8.408, 10.552, -9.58], [-4.218, 4.376, -9.519], [-0.07, 4.367, -9.293], [-2.167, 2.893, -9.254], [2.156, 3.222, -8.971], [-6.24, 7.486, -7.372], [-8.199, 5.813, -7.412], [-2.149, 7.411, -7.336], [-4.224, 5.871, -7.361], [-8.352, 11.791, -7.313], [-10.368, 7.285, -7.289], [-0.088, 5.956, -7.248], [-2.115, 1.423, -7.182], [-6.262, 8.855, -5.218], [-6.262, 2.952, -5.218], [-10.436, 8.855, -5.218], [-2.087, 2.952, -5.218], [-8.349, 4.428, -5.218], [-4.174, 4.428, -5.218], [-8.349, 10.331, -5.218], [0.0, 4.428, -5.218], [-8.349, 5.904, -3.131], [-4.174, 5.904, -3.131], [-12.524, 5.904, -3.131], [0.0, 5.904, -3.131], [-6.262, 7.38, -3.131], [-2.087, 7.38, -3.131], [-10.436, 7.38, -3.131], [-2.087, 1.476, -3.131], [-6.262, 8.855, -1.044], [-6.262, 2.952, -1.044], [-10.436, 8.855, -1.044], [-2.087, 2.952, -1.044], [-8.349, 4.428, -1.044], [-4.174, 4.428, -1.044], [-8.349, 10.331, -1.044], [0.0, 4.428, -1.044], [-8.349, 5.904, 1.044], [-4.174, 5.904, 1.044], [-12.524, 5.904, 1.044], [0.0, 5.904, 1.044], [-6.262, 7.38, 1.044], [-2.087, 7.38, 1.044], [-10.436, 7.38, 1.044], [-2.087, 1.476, 1.044], [-6.262, 8.855, 3.131], [-6.262, 2.952, 3.131], [-10.436, 8.855, 3.131], [-2.087, 2.952, 3.131], [-8.349, 4.428, 3.131], [-4.174, 4.428, 3.131], [-8.349, 10.331, 3.131], [0.0, 4.428, 3.131], [-8.349, 5.904, 5.218], [-4.174, 5.904, 5.218], [-12.524, 5.904, 5.218], [0.0, 5.904, 5.218], [-6.262, 7.38, 5.218], [-2.087, 7.38, 5.218], [-10.436, 7.38, 5.218], [-2.087, 1.476, 5.218], [-10.422, 8.915, 7.256], [-2.096, 2.988, 7.287], [-0.0, 4.472, 7.301], [-8.312, 10.379, 7.33], [-2.126, 8.798, 7.336], [-8.362, 4.431, 7.323], [-6.255, 8.796, 7.355], [-4.224, 4.405, 7.337], [-0.017, 0.27, 9.265], [-2.086, 7.232, 9.42], [-10.414, 7.587, 9.436], [-2.138, 1.661, 9.477], [-4.245, 5.822, 9.483], [-6.304, 7.332, 9.527], [0.078, 5.792, 9.562], [-8.497, 5.824, 9.551], [1.798, 3.811, 10.922], [-5.637, 9.428, 11.01], [-2.493, 8.938, 11.283], [-1.875, 3.557, 11.295], [-4.392, 4.249, 11.782], [-8.113, 10.987, 11.851], [1.111, 6.368, 13.165], [0.516, 2.953, 13.176], [-5.418, 7.606, 13.222], [-2.17, 6.98, 13.304], [-8.735, 8.303, 13.286], [-9.078, 5.072, 13.316], [-4.388, 2.528, 13.992], [-0.86, 4.975, 14.058], [-4.144, 5.616, 14.086], [-3.497, 9.009, 14.128], [2.447, 4.393, 14.143], [-10.624, 6.925, 14.201], [-6.781, 9.594, 14.135], [-7.303, 6.414, 14.313], [-1.278, 1.71, 14.358], [-2.655, 3.72, 15.777], [-2.169, 7.013, 15.837], [-5.887, 4.394, 15.804], [1.029, 6.357, 15.821], [0.587, 3.065, 15.856], [-5.411, 7.662, 15.865], [-8.728, 8.313, 15.887], [-8.251, 11.608, 15.845], [-9.135, 5.055, 15.906], [-4.514, 2.418, 17.346], [-0.82, 5.052, 17.356], [-4.045, 5.706, 17.375], [-3.567, 8.977, 17.373], [2.434, 4.381, 17.398], [-10.545, 7.001, 17.429], [-6.832, 9.622, 17.391], [-7.295, 6.356, 17.464], [-1.282, 1.764, 17.477], [-9.155, 5.038, 19.034], [-5.436, 7.672, 19.02], [-5.898, 4.385, 19.014], [-8.233, 11.589, 19.026], [-8.699, 8.323, 19.029], [1.038, 6.349, 18.998], [0.583, 3.075, 19.015], [-2.19, 7.01, 19.006], [-2.662, 3.733, 19.006], [-6.836, 9.632, 20.606], [-7.305, 6.354, 20.639], [-3.586, 8.983, 20.584], [2.44, 4.384, 20.614], [-10.549, 7.008, 20.63], [-0.805, 5.044, 20.596], [-1.276, 1.763, 20.634], [-4.052, 5.701, 20.601], [-4.52, 2.423, 20.579], [-9.156, 5.044, 22.21], [-5.444, 7.661, 22.215], [-5.909, 4.39, 22.197], [-8.23, 11.608, 22.209], [-8.696, 8.321, 22.212], [1.049, 6.356, 22.192], [0.583, 3.076, 22.204], [-2.194, 7.009, 22.203], [-2.658, 3.736, 22.204]]}}, {"contact_face": "(100)", "contact_strains_percent": [5.5, -0.5], "area_angstrom2": 98.6, "formula": "Hf45In49P53Ru36", "electron_barrier_eV": 0.3, "hole_barrier_eV": 1.03, "interface_energy_J_per_m2": 0.58, "rough_electron_barriers_at_the_semiconductors_upper_and_lower_faces_from_the_field_in_its_middle_eV": [0.09, 0.51], "depth_of_the_deepest_atom_whose_bonding_differs_from_the_bulks_angstrom": 4.1, "k_mesh": [4, 4, 1], "largest_force_eV_per_angstrom": 0.064, "relaxation_settled": true, "thickest_mixed_layer_angstrom": 0.0, "contact_atoms": 81, "contact_atoms_over_3.6_angstrom_from_the_semiconductors": 52, "structure_from_the_learned_potential": {"lattice_angstrom": [[8.349, 5.904, 0.0], [-8.349, 5.904, 0.0], [3.415, -0.009, 40.697]], "species": ["Hf", "Hf", "Hf", "Hf", "Hf", "Hf", "Hf", "Hf", "Hf", "Ru", "Ru", "Ru", "Ru", "Ru", "Ru", "Ru", "Ru", "Ru", "Hf", "Hf", "Hf", "Hf", "Hf", "Hf", "Hf", "Hf", "Hf", "P", "P", "P", "P", "P", "P", "In", "In", "In", "In", "In", "In", "In", "P", "P", "In", "P", "P", "P", "P", "In", "P", "In", "In", "P", "In", "In", "P", "P", "In", "In", "P", "In", "P", "In", "In", "In", "In", "P", "P", "P", "P", "In", "In", "In", "In", "P", "P", "P", "P", "In", "In", "In", "In", "P", "P", "P", "P", "In", "In", "In", "In", "P", "P", "P", "P", "In", "In", "In", "In", "P", "P", "P", "P", "In", "In", "In", "In", "P", "P", "P", "P", "In", "P", "In", "In", "P", "P", "In", "P", "In", "In", "In", "In", "P", "P", "In", "P", "P", "P", "P", "P", "Hf", "Hf", "Hf", "Hf", "Hf", "Hf", "Hf", "Hf", "Hf", "Ru", "Ru", "Ru", "Ru", "Ru", "Ru", "Ru", "Ru", "Ru", "Hf", "Hf", "Hf", "Hf", "Hf", "Hf", "Hf", "Hf", "Hf", "Ru", "Ru", "Ru", "Ru", "Ru", "Ru", "Ru", "Ru", "Ru", "Hf", "Hf", "Hf", "Hf", "Hf", "Hf", "Hf", "Hf", "Hf", "Ru", "Ru", "Ru", "Ru", "Ru", "Ru", "Ru", "Ru", "Ru"], "cartesian_positions_angstrom": [[-0.667, 2.632, -19.093], [-6.219, 6.557, -19.089], [5.835, 5.896, -19.044], [3.046, 7.863, -19.027], [-3.45, 4.587, -19.031], [3.984, 3.283, -19.021], [0.277, 9.819, -19.005], [-1.58, 7.218, -18.99], [1.19, 5.243, -18.976], [-0.188, 0.325, -17.481], [-2.988, 2.295, -17.467], [-2.05, 9.53, -17.442], [-5.762, 4.276, -17.453], [1.669, 2.951, -17.446], [-3.906, 6.891, -17.438], [-1.166, 4.926, -17.422], [3.51, 5.576, -17.416], [0.753, 7.515, -17.4], [-0.628, 2.629, -15.975], [-6.249, 6.625, -15.926], [5.833, 5.975, -15.799], [3.135, 7.82, -15.793], [-3.589, 4.538, -15.795], [3.92, 3.333, -15.736], [0.41, 9.879, -15.711], [-1.62, 7.176, -15.698], [1.251, 5.161, -15.601], [-2.034, 9.561, -14.946], [0.786, 7.529, -14.865], [-1.21, 4.797, -14.83], [-4.027, 6.874, -14.8], [-0.145, 0.45, -14.794], [3.635, 5.625, -14.398], [-2.816, 2.526, -13.653], [2.74, 9.718, -13.298], [1.584, 3.342, -13.234], [-0.537, 9.084, -12.707], [-4.232, 5.876, -11.714], [0.254, 5.686, -11.628], [3.979, 5.964, -11.629], [2.035, 7.697, -11.579], [-1.905, 7.207, -11.548], [-0.025, 11.746, -11.471], [2.023, 1.53, -11.462], [6.2, 7.334, -11.452], [4.174, 4.393, -9.545], [-4.157, 4.529, -9.44], [-2.077, 8.762, -9.443], [0.035, 4.427, -9.374], [-2.104, 3.013, -9.393], [2.114, 8.919, -9.346], [-0.026, 10.333, -9.319], [2.084, 2.927, -9.323], [4.187, 5.856, -7.373], [6.239, 7.398, -7.328], [2.117, 7.374, -7.314], [0.011, 5.921, -7.3], [-4.151, 5.897, -7.297], [-2.084, 7.384, -7.299], [8.323, 5.933, -7.27], [-6.249, 7.349, -7.27], [-2.087, 8.855, -5.218], [2.087, 2.952, -5.218], [2.087, 8.855, -5.218], [-2.087, 2.952, -5.218], [-4.174, 4.428, -5.218], [0.0, 10.331, -5.218], [0.0, 4.428, -5.218], [4.174, 4.428, -5.218], [0.0, 0.0, -3.131], [4.174, 5.904, -3.131], [-4.174, 5.904, -3.131], [0.0, 5.904, -3.131], [-2.087, 7.38, -3.131], [-6.262, 7.38, -3.131], [2.087, 7.38, -3.131], [6.262, 7.38, -3.131], [2.087, 2.952, -1.044], [-2.087, 2.952, -1.044], [-2.087, 8.855, -1.044], [2.087, 8.855, -1.044], [0.0, 10.331, -1.044], [4.174, 4.428, -1.044], [-4.174, 4.428, -1.044], [0.0, 4.428, -1.044], [4.174, 5.904, 1.044], [0.0, 5.904, 1.044], [-8.349, 5.904, 1.044], [-4.174, 5.904, 1.044], [-6.262, 7.38, 1.044], [6.262, 7.38, 1.044], [-2.087, 7.38, 1.044], [2.087, 7.38, 1.044], [-2.087, 2.952, 3.131], [2.087, 8.855, 3.131], [2.087, 2.952, 3.131], [-2.087, 8.855, 3.131], [4.174, 4.428, 3.131], [0.0, 4.428, 3.131], [0.0, 10.331, 3.131], [-4.174, 4.428, 3.131], [0.0, 5.904, 5.218], [-4.174, 5.904, 5.218], [4.174, 5.904, 5.218], [0.0, 0.0, 5.218], [6.262, 7.38, 5.218], [2.087, 7.38, 5.218], [-6.262, 7.38, 5.218], [-2.087, 7.38, 5.218], [-1.924, 8.865, 7.278], [-4.189, 4.444, 7.328], [1.966, 2.948, 7.332], [2.082, 8.776, 7.377], [0.041, 10.449, 7.38], [-0.021, 4.548, 7.397], [-2.086, 2.884, 7.413], [4.166, 4.351, 7.406], [4.095, 6.768, 8.661], [-0.628, 0.73, 8.842], [0.703, 6.46, 9.044], [-4.613, 5.747, 9.509], [1.731, 1.538, 9.64], [-1.564, 7.64, 9.718], [-3.78, 9.018, 9.802], [1.414, 9.523, 11.015], [-2.192, 4.246, 11.051], [6.871, 5.506, 11.074], [2.178, 4.857, 11.086], [4.158, 7.53, 11.196], [-7.41, 5.966, 11.882], [-0.944, 9.064, 11.909], [-2.796, 6.596, 11.918], [-4.615, 3.998, 12.018], [2.689, 2.529, 12.01], [1.787, 7.208, 12.036], [4.559, 5.161, 12.054], [-1.841, 1.949, 12.085], [-0.03, 4.583, 12.21], [-5.134, 6.23, 13.606], [1.355, 9.52, 13.626], [-3.248, 8.807, 13.62], [6.98, 5.529, 13.637], [-0.508, 6.866, 13.643], [0.467, 2.271, 13.653], [-2.357, 4.252, 13.701], [2.306, 4.888, 13.712], [4.157, 7.514, 13.716], [-7.431, 5.88, 15.22], [-0.948, 9.158, 15.228], [-2.814, 6.553, 15.228], [-4.671, 3.923, 15.255], [4.629, 5.213, 15.269], [2.776, 2.589, 15.251], [1.83, 7.202, 15.276], [-1.87, 1.935, 15.282], [-0.021, 4.571, 15.328], [0.451, 2.268, 16.865], [2.304, 4.899, 16.871], [4.154, 7.522, 16.874], [-5.124, 6.212, 16.854], [-3.26, 8.831, 16.852], [6.945, 5.547, 16.848], [-2.348, 4.246, 16.853], [-0.49, 6.874, 16.869], [1.369, 9.494, 16.846], [2.762, 2.606, 18.443], [4.617, 5.228, 18.48], [-1.877, 1.95, 18.466], [-2.806, 6.544, 18.436], [-0.949, 9.165, 18.458], [-7.442, 5.886, 18.448], [-0.024, 4.574, 18.478], [1.832, 7.199, 18.481], [-4.66, 3.917, 18.466], [0.436, 2.28, 20.047], [2.295, 4.909, 20.077], [4.154, 7.521, 20.088], [-5.123, 6.212, 20.056], [-3.27, 8.846, 20.048], [6.932, 5.559, 20.065], [-2.343, 4.243, 20.044], [-0.484, 6.877, 20.073], [1.372, 9.494, 20.068]]}, "structure_relaxed_in_r2scan": {"lattice_angstrom": [[8.349, 5.904, 0.0], [-8.349, 5.904, 0.0], [3.396, 0.008, 40.61]], "species": ["Hf", "Hf", "Hf", "Hf", "Hf", "Hf", "Hf", "Hf", "Hf", "Ru", "Ru", "Ru", "Ru", "Ru", "Ru", "Ru", "Ru", "Ru", "Hf", "Hf", "Hf", "Hf", "Hf", "Hf", "Hf", "Hf", "Hf", "P", "P", "P", "P", "P", "P", "In", "In", "In", "In", "In", "In", "In", "P", "P", "In", "P", "P", "P", "P", "In", "P", "In", "In", "P", "In", "In", "P", "P", "In", "In", "P", "In", "P", "In", "In", "In", "In", "P", "P", "P", "P", "In", "In", "In", "In", "P", "P", "P", "P", "In", "In", "In", "In", "P", "P", "P", "P", "In", "In", "In", "In", "P", "P", "P", "P", "In", "In", "In", "In", "P", "P", "P", "P", "In", "In", "In", "In", "P", "P", "P", "P", "In", "P", "In", "In", "P", "P", "In", "P", "In", "In", "In", "In", "P", "P", "In", "P", "P", "P", "P", "P", "Hf", "Hf", "Hf", "Hf", "Hf", "Hf", "Hf", "Hf", "Hf", "Ru", "Ru", "Ru", "Ru", "Ru", "Ru", "Ru", "Ru", "Ru", "Hf", "Hf", "Hf", "Hf", "Hf", "Hf", "Hf", "Hf", "Hf", "Ru", "Ru", "Ru", "Ru", "Ru", "Ru", "Ru", "Ru", "Ru", "Hf", "Hf", "Hf", "Hf", "Hf", "Hf", "Hf", "Hf", "Hf", "Ru", "Ru", "Ru", "Ru", "Ru", "Ru", "Ru", "Ru", "Ru"], "cartesian_positions_angstrom": [[-0.63, 2.617, -19.068], [-6.189, 6.544, -19.049], [5.866, 5.875, -19.013], [3.061, 7.841, -18.994], [-3.427, 4.574, -19.007], [4.019, 3.264, -18.969], [0.296, 9.813, -18.956], [-1.559, 7.201, -18.939], [1.207, 5.238, -18.907], [-0.168, 0.32, -17.458], [-2.937, 2.258, -17.442], [-2.012, 9.502, -17.45], [-5.742, 4.256, -17.428], [1.704, 2.926, -17.429], [-3.882, 6.866, -17.44], [-1.151, 4.887, -17.415], [3.554, 5.574, -17.431], [0.76, 7.509, -17.417], [-0.568, 2.604, -15.967], [-6.237, 6.61, -15.894], [5.843, 5.908, -15.777], [3.197, 7.74, -15.793], [-3.538, 4.538, -15.811], [3.958, 3.347, -15.678], [0.431, 9.862, -15.686], [-1.563, 7.137, -15.662], [1.323, 5.155, -15.493], [-1.986, 9.515, -14.941], [0.852, 7.53, -14.881], [-1.173, 4.752, -14.799], [-4.001, 6.854, -14.828], [-0.144, 0.455, -14.722], [3.675, 5.583, -14.244], [-2.925, 2.515, -13.694], [2.71, 9.814, -13.378], [1.582, 3.332, -13.212], [-0.412, 9.073, -12.636], [-4.233, 5.851, -11.717], [0.248, 5.686, -11.641], [3.946, 5.958, -11.598], [1.995, 7.717, -11.586], [-1.924, 7.207, -11.6], [-0.119, 11.804, -11.533], [1.991, 1.5, -11.486], [6.122, 7.396, -11.495], [4.136, 4.382, -9.522], [-4.194, 4.54, -9.426], [-2.09, 8.757, -9.483], [0.002, 4.422, -9.376], [-2.146, 3.032, -9.406], [2.074, 8.939, -9.364], [-0.064, 10.371, -9.354], [2.037, 2.904, -9.34], [4.166, 5.86, -7.377], [6.217, 7.404, -7.334], [2.094, 7.385, -7.319], [-0.004, 5.918, -7.315], [-4.164, 5.91, -7.296], [-2.094, 7.396, -7.31], [8.3, 5.932, -7.282], [-6.271, 7.351, -7.264], [-2.087, 8.855, -5.218], [2.087, 2.952, -5.218], [2.087, 8.855, -5.218], [-2.087, 2.952, -5.218], [-4.174, 4.428, -5.218], [0.0, 10.331, -5.218], [0.0, 4.428, -5.218], [4.174, 4.428, -5.218], [0.0, 0.0, -3.131], [4.174, 5.904, -3.131], [-4.174, 5.904, -3.131], [0.0, 5.904, -3.131], [-2.087, 7.38, -3.131], [-6.262, 7.38, -3.131], [2.087, 7.38, -3.131], [6.262, 7.38, -3.131], [2.087, 2.952, -1.044], [-2.087, 2.952, -1.044], [-2.087, 8.855, -1.044], [2.087, 8.855, -1.044], [0.0, 10.331, -1.044], [4.174, 4.428, -1.044], [-4.174, 4.428, -1.044], [0.0, 4.428, -1.044], [4.174, 5.904, 1.044], [0.0, 5.904, 1.044], [-8.349, 5.904, 1.044], [-4.174, 5.904, 1.044], [-6.262, 7.38, 1.044], [6.262, 7.38, 1.044], [-2.087, 7.38, 1.044], [2.087, 7.38, 1.044], [-2.087, 2.952, 3.131], [2.087, 8.855, 3.131], [2.087, 2.952, 3.131], [-2.087, 8.855, 3.131], [4.174, 4.428, 3.131], [0.0, 4.428, 3.131], [0.0, 10.331, 3.131], [-4.174, 4.428, 3.131], [0.0, 5.904, 5.218], [-4.174, 5.904, 5.218], [4.174, 5.904, 5.218], [0.0, 0.0, 5.218], [6.262, 7.38, 5.218], [2.087, 7.38, 5.218], [-6.262, 7.38, 5.218], [-2.087, 7.38, 5.218], [-1.947, 8.878, 7.258], [-4.18, 4.406, 7.32], [1.971, 2.975, 7.314], [2.046, 8.754, 7.426], [0.032, 10.456, 7.397], [-0.006, 4.576, 7.418], [-2.033, 2.901, 7.429], [4.173, 4.353, 7.385], [4.118, 6.844, 8.567], [-0.537, 0.773, 8.851], [0.645, 6.534, 9.111], [-4.513, 5.742, 9.476], [1.889, 1.548, 9.623], [-1.748, 7.588, 9.652], [-3.774, 9.205, 9.841], [1.402, 9.543, 11.069], [-2.17, 4.275, 11.075], [6.89, 5.516, 11.096], [2.176, 4.874, 11.102], [4.163, 7.554, 11.13], [-7.384, 5.986, 11.897], [-0.959, 9.054, 11.884], [-2.804, 6.597, 11.945], [-4.603, 4.015, 11.996], [2.67, 2.565, 12.027], [1.809, 7.228, 12.03], [4.55, 5.209, 12.094], [-1.852, 1.97, 12.075], [-0.024, 4.61, 12.221], [-5.123, 6.237, 13.619], [1.359, 9.534, 13.66], [-3.251, 8.836, 13.626], [6.967, 5.564, 13.664], [-0.491, 6.901, 13.651], [0.45, 2.276, 13.665], [-2.314, 4.275, 13.711], [2.282, 4.89, 13.739], [4.159, 7.539, 13.718], [-7.429, 5.888, 15.197], [-0.946, 9.186, 15.193], [-2.805, 6.567, 15.209], [-4.656, 3.937, 15.221], [4.62, 5.231, 15.258], [2.78, 2.599, 15.238], [1.83, 7.226, 15.248], [-1.87, 1.953, 15.263], [-0.016, 4.589, 15.318], [0.448, 2.279, 16.847], [2.306, 4.916, 16.86], [4.158, 7.533, 16.847], [-5.119, 6.219, 16.839], [-3.267, 8.849, 16.837], [6.94, 5.566, 16.829], [-2.347, 4.258, 16.842], [-0.484, 6.89, 16.847], [1.371, 9.506, 16.832], [2.765, 2.615, 18.407], [4.619, 5.239, 18.456], [-1.876, 1.954, 18.436], [-2.804, 6.552, 18.401], [-0.946, 9.174, 18.422], [-7.439, 5.888, 18.409], [-0.02, 4.584, 18.448], [1.838, 7.21, 18.449], [-4.658, 3.924, 18.432], [0.443, 2.284, 20.008], [2.3, 4.919, 20.032], [4.156, 7.528, 20.033], [-5.12, 6.214, 20.013], [-3.258, 8.853, 20.007], [6.938, 5.557, 20.009], [-2.339, 4.251, 20.006], [-0.478, 6.879, 20.022], [1.373, 9.5, 20.019]]}}], "notes_on_the_results": {"notes": ["in cells 1 and 2 the two interfaces together are rich in the semiconductor's anions, as the search could choose among a face's endings and add atoms; a real contact with fewer to draw on could have another barrier", "at electron barriers under 0.09 eV the Fermi level is inside r²SCAN's own conduction band, whose electrons may hold the barrier up", "the search could add or remove atoms at the chemical potentials given, as if from a reservoir, and the interface energy includes what that gained; had the two crystals been their only source, with pure elements left over, the same cells would give 1.30 J/m², or less if those elements reacted in turn"]}, "run_times": ["structure search with the learned potential PET-MAD, 5 runs (90 to 183 atoms): 528 to 1,025 s each on 16 vCPUs (AMD EPYC, Intel Xeon).", "r²SCAN relaxation in our DFT code, 2 runs (183 atoms): 501 to 874 s each on 16 vCPUs (AMD EPYC, Intel Xeon).", "r²SCAN single point in our DFT code (183 atoms): 875 s on 60 vCPUs (Intel Xeon).", "r²SCAN single point in our DFT code (183 atoms): 413 s on 60 vCPUs (Intel Xeon)."]}